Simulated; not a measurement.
{"formula": "MgAgBi", "space_group": "R3m", "property": "orbital make-up of the electronic states", "method": {"name": "r²SCAN+rVV10, with Löwdin's projections of the states", "program": "our DFT code", "known_error": "In our tests on 61 crystals, our DFT code and VASP agreed within 0.05 eV on a centre and 1 point on a share nine times in ten, but another choice of orbitals often changes a share by 10 to 60% of itself, and typically moves a centre by 0.1 eV, or by 0.3 for an early metal's d and 0.7 for a metal's p."}, "notes": ["Our DFT code projects the states on free atoms' orbitals, made orthogonal by Löwdin's method, and our own script averages over energy, so counts and shares are approximate.", "A shell's centre is the mean energy of the middle 80% of its filled states, over all its element's atoms, and its marks are the means around their 10% and 90% points. Its count includes its share of the bonds, so a formally empty shell has one too.", "Energies are from the Fermi level, and states are counted down to −12 eV, or −17 for Bi 6s and Bi 6p. A shell may have gaps between its marks, so its centre is a mean and needn't be a level. Weight in a distant band can pull a mark far out, and the centre too.", "Densities of states are of both spins, and are converged to about 5%, except beside narrow peaks and in dips. Those at the Fermi level are averaged over about 0.1 eV, so beside a steep edge they take in its tail.", "The rest of the states lies in shells that aren't named, such as most elements' outer s, or in no orbital, as between the atoms. Most metals' empty p shells aren't projected on, so their neighbours' counts and shares take in part of that weight.", "These states are calculated without spin–orbit coupling, which would split Bi 6p."], "values": {"filled_shells": {"Ag 4d": {"electrons_per_atom": 9.9, "centre_eV": -5.29, "lower_mark_eV": -5.8, "upper_mark_eV": -4.5}, "Bi 6s": {"electrons_per_atom": 1.9, "centre_eV": -10.92, "lower_mark_eV": -11.7, "upper_mark_eV": -6.0}, "Bi 6p": {"electrons_per_atom": 4.0, "centre_eV": -2.52, "lower_mark_eV": -5.5, "upper_mark_eV": -0.6}}, "states_at_the_fermi_level_per_eV_per_atom": 0.22, "mean_states_per_eV_per_atom_in_ranges_from_the_fermi_level": {"−1.5 to 0 eV": 0.4, "−0.3 to 0 eV": 0.25, "0 to 0.3 eV": 0.19, "0 to 1.5 eV": 0.27}, "shares_at_the_fermi_level_percent": {"Bi 6p": 64, "Ag 4d": 5, "Bi 6s": 2, "the rest": 30}, "states_at_the_fermi_level_per_eV_per_atom_of_its_element": {"Ag 4d": 0.033, "Bi 6s": 0.01, "Bi 6p": 0.41}}, "structure": {"cell": {"a": 4.772, "c": 22.202}, "sites": [["Mg", "3a", 0, 0, 0], ["Mg", "3a", 0, 0, 0.4271], ["Ag", "3a", 0, 0, 0.1288], ["Ag", "3a", 0, 0, 0.6981], ["Bi", "3a", 0, 0, 0.2872], ["Bi", "3a", 0, 0, 0.8358]], "relaxed_in": "r²SCAN+rVV10", "starting_structure": "a calculated one from the Alexandria database"}, "ground_state": {"method": "r²SCAN+rVV10", "program": "our DFT code", "energy_above_hull_meV_per_atom": 91, "magnetic_order": "none"}, "notes_on_the_results": {"notes": ["Within 1.5 eV of the Fermi level the density of states, per eV and atom and averaged over about 0.1 eV, is highest (0.51) at −1.05 eV. Within 1.5 eV of the Fermi level it is lowest (0.14) at +0.45 eV.", "The remaining notes are on the crystal's structure and ground state.", "Another structure of this formula, one built by analogy with a form of MgAgSb, in space group F-43m, lies 48 meV per atom below the crystal."]}, "run_times": {"this_property": ["Our DFT code, r²SCAN+rVV10 single point with density of states (6 atoms, 9×9×9 k-mesh, 16×16×16 k-mesh for the density of states): 18 s on 16 vCPUs (AMD EPYC)."]}}